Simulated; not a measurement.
{"formula": "In2SbAs", "space_group": "P-4m2", "property": "core-level binding energy in X-ray photoemission", "of": {"line": "In 3d5/2"}, "method": {"name": "HSE06 without the valence electrons' spin–orbit coupling, with a core electron taken out of one atom in a supercell of 32 atoms, and the valence electrons relaxed (ΔSCF)", "program": "The DFT code for the core holes in HSE06, with its own PAW data, and the DFT code for the rest", "known_error": "In our tests without moments, this calculation in HSE06 put 15 measured lines of elements past Ti too low by 0.4 to 2.8 eV, so only differences between one element's crystals should be set against measurements. None of those tests took the electron out of a crystal that is treated as having no gap, as is done here."}, "notes": ["The energies are the calculation's own, with no measured line to set their scale. In the supercell, the DFT code's search for a lower state of the electrons was off. Satellites, vibrations and surfaces are left out."], "caution": "The crystal's structure or ground state is in some doubt; see the notes after the results.", "values": {"binding_energy_from_the_fermi_level_eV": 441.52, "counted_from": "the Fermi level"}, "structure": {"cell": {"a": 4.456, "c": 6.309}, "sites": [["In", "2g", 0, 0.5, 0.2669], ["Sb", "1a", 0, 0, 0], ["As", "1c", 0.5, 0.5, 0.5]], "relaxed_in": "r²SCAN+rVV10", "starting_structure": "an ordered model of a disordered alloy, made by putting other elements into a structure from the Materials Project or the Crystallography Open Database and relaxing it with the learned potential PET-OMat"}, "ground_state": {"method": "r²SCAN+rVV10", "program": "dft", "energy_above_hull_meV_per_atom": 23, "magnetic_order": "none"}, "notes_on_the_results": {"notes": ["The same calculation in plain r²SCAN gives 443.97 eV. Part of that difference is the core's own, and alike in all of the element's crystals.", "In rigid bands the hole's electron would lie 1.12 eV above the Fermi level on average, so it was taken out of the supercell. The charged supercell's potential is aligned by the far atoms, with no other correction for its images. The crystal may not screen that charge fully, which would leave the energy a little too low. We haven't tested the supercell's size in HSE06. In HSE06 its levels on this calculation's k-points leave a gap of 0.1 eV. The Fermi level's place within it is set by the smearing, so an energy that is counted from it is uncertain by up to that much.", "With the hole, the DFT code held the valence electrons' net moment at zero.", "The DFT code warns that the energy may depend on the supercell's size.", "The remaining notes are on the crystal's structure and ground state.", "Another structure of this formula, one from Alexandria in space group I-42d, lies 13 meV per atom below the crystal.", "The ground state's bands, in r²SCAN+rVV10, touch or overlap only slightly, and that functional can close a real gap."]}, "run_times": {"this_property": ["HSE06 single point (4 atoms, 216 k-points): 28 s on 16 vCPUs (AMD EPYC).", "r²SCAN+rVV10 single point (4 atoms, 216 k-points): 12 s on 4 vCPUs (Intel Xeon).", "r²SCAN single point (4 atoms, 216 k-points): 13 s on 4 vCPUs (Intel Xeon).", "HSE06 ΔSCF core-level binding energy from a ground state and a spin-polarised core-hole run (32 atoms, 3×3×3 k-mesh): 96 s on 32 vCPUs (AMD EPYC).", "r²SCAN ΔSCF core-level binding energy from a ground state and a spin-polarised core-hole run (32 atoms, 3×3×3 k-mesh): 1.9 min on 16 vCPUs (Intel Xeon).", "Together these used 92 vCPU-minutes."]}}